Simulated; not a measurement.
{"material": "amorphous SiO₂/largely crystalline HfO₂ with an oxide layer of 75% Sc and 25% P", "family": "dipole layers between amorphous silica and largely crystalline hafnia", "design": {"dopant": "P", "codopant": "Sc", "share": 75}, "added_cations_1e14_per_cm2": {"P": 1.81, "Sc": 5.44}, "method": "Learned potentials made this structure. NEP89 quenched the two films, and PET-MAD relaxed them, and then, with every mass set to 25 u, melted the middle of the stack at 5000 K, held it at 3200 K for 4.5 ps, cooled it to 1400 K in 9 ps and then to 100 K, and relaxed it. r²SCAN at 500 eV (PAW, Γ point, dipole correction) then relaxed it for up to 12 steps, towards 0.12 eV/Å. Atoms tagged 0 stayed where the potentials put them, and those tagged 2 moved as one body. The undoped stacks' and crystalline oxides' values were calculated beforehand in the DFT code, with the same PAW files. A threshold shift is the vacuum step of a blank, which is the same stack with a layer of HfO₂, less this stack's. In trials with P alone, no chain of bonds joined the silica to the hafnia in 3 of 16 cells. The shift of such a cell is that of two separate faces with the oxide between them, and not of a bonded gate stack.", "check_against_measurements": "This method missed its check: for six elements, differences between mean shifts were 0.32 V off, where 0.25 was allowed and predicting no change gives 0.44. That supports a large change's direction, and not its size. The other quantities are unchecked. No measured shift was compared for P. Measured with Sc alone, in other stacks: −0.05 V for a whole film of its oxide, with fixed charge taken out (Adachi et al., ECS Transactions 11(4), 157, 2007).", "limits": "There is no silicon channel, gate metal or fixed charge, and the layer was put at the interface by hand. The potentials have no explicit long-range electrostatics. PET-MAD's energies favour large dipoles more than r²SCAN's do, so it probably exaggerates differences between layers. The slab's free faces can set its gap. The melt's height is fixed by an assumed volume for each oxide, which the added thickness mostly repeats.", "note": "This is one small glass. Its step scatters from glass to glass by 0.6 to 1.2 V, depending on the layer, so only the mean of many is a prediction. A state's shares are as the DFT code divides it among the atoms, and another division would give other shares.", "zero_of_the_shifts": "The blank only adds HfO₂ to HfO₂, which should shift nothing, yet its vacuum step lies 0.26 ± 0.05 V from that of the stack with no layer, for an unknown cause. So the zero of these shifts is unsure by about that much, and those from the blank were mostly more negative than the measured ones. This layer's mean shift is negative from the blank and positive from the stack with no layer, so the calculation doesn't show which way it moves a threshold.", "threshold_shift_of_all_cells_V": {"mean": -0.219, "standard_error": 0.077, "cells": 128, "mean_from_the_stack_with_no_layer": 0.046}, "r2SCAN": {"vacuum_step_hafnia_less_silica_eV": -0.798, "slab_gap_eV": 4.242, "highest_filled_state_shares": {"Si": 0.0, "O": 0.96, "Hf": 0.02, "Sc": 0.01, "P": 0.01}, "lowest_empty_state_shares": {"Si": 0.0, "O": 0.4, "Hf": 0.59, "Sc": 0.01, "P": 0.0}, "threshold_shift_V": -0.675, "largest_force_left_eV_per_angstrom": 0.086, "dopants": {"P": {"effective_coordination_number": 3.99, "oxygen_bond_angstrom": 1.545, "share_of_its_oxygens_on_Si": 0.0, "share_of_its_oxygens_on_Hf": 0.38}, "Sc": {"effective_coordination_number": 4.71, "oxygen_bond_angstrom": 2.078, "share_of_its_oxygens_on_Si": 0.0, "share_of_its_oxygens_on_Hf": 0.67}}, "Si_O_Si_bridges": 48, "oxygens_on_one_Si": 0, "O_O_bonds": 0}, "structure_from_the_learned_potentials": {"cell_angstrom": [10.5, 10.5, 29.0], "elements": "Si Si O O O O O Si O O Si O O O Si O O O Si O O Si Si O O O O Si O O O O Si O Si O Si O Si O O O O O Si O Si Si Si O O Si Si O O O O O O Si O O O O O Si O Si Si O Si O O O O Hf O Hf Hf Hf O O O O O O Hf Hf Hf O O O Hf Hf Hf O O O O O Hf O O O O Hf Hf O O Hf O Hf O O O Hf Hf O O O Hf Hf O O Hf O Hf Hf O Hf O Hf O O O O O O O O O O O O O Sc O Sc O O O O Sc P O O Sc Sc O O O P O O O Sc", "tags": "0001110101000000110010010001101100011110110111111000000001011011000101102221221221121121121221121121222211112222121212121211112221221111111122221111111111111111111111", "positions_angstrom": [[7.484, 8.54, 6.122], [7.099, 0.85, 6.111], [1.597, 6.34, 5.78], [5.468, 0.453, 11.803], [5.49, 4.331, 12.117], [8.278, 0.063, 11.398], [4.735, 9.194, 8.789], [1.873, 8.964, 11.555], [6.748, 2.186, 5.245], [0.316, 0.882, 10.952], [2.865, 2.581, 6.248], [6.34, 3.605, 7.355], [8.898, 7.745, 6.169], [1.711, 3.65, 5.811], [1.023, 4.974, 6.422], [5.766, 0.5, 7.011], [2.878, 4.974, 12.236], [8.076, 4.837, 11.921], [5.43, 6.338, 5.886], [4.28, 2.982, 5.607], [7.063, 2.447, 11.085], [6.027, 9.98, 8.261], [9.657, 0.68, 7.941], [9.811, 5.174, 9.893], [5.428, 6.012, 7.501], [2.886, 7.628, 7.737], [1.308, 4.886, 8.024], [3.966, 3.865, 11.746], [1.644, 6.212, 10.224], [9.919, 5.189, 6.23], [6.635, 0.364, 9.458], [9.9, 3.126, 11.362], [6.574, 5.019, 8.138], [10.076, 2.051, 8.736], [5.82, 3.424, 5.814], [1.634, 2.966, 10.032], [6.858, 0.819, 10.983], [3.661, 2.362, 12.326], [1.732, 6.065, 11.841], [6.456, 7.503, 5.456], [3.578, 1.148, 10.058], [0.234, 5.533, 12.338], [7.07, 8.876, 7.671], [2.082, 7.558, 12.39], [6.799, 4.059, 11.187], [6.61, 4.735, 9.725], [9.637, 4.715, 11.434], [3.864, 0.867, 11.657], [9.751, 10.179, 10.746], [3.097, 2.569, 7.847], [2.08, 8.963, 5.651], [1.762, 10.338, 6.481], [2.645, 7.499, 6.132], [8.332, 1.097, 7.131], [2.472, 10.2, 7.925], [7.482, 9.965, 5.311], [10.321, 6.966, 8.181], [2.47, 8.747, 10.078], [4.007, 6.961, 5.443], [0.564, 5.843, 9.097], [2.804, 10.202, 12.148], [2.395, 1.121, 5.727], [9.518, 10.043, 9.125], [4.003, 3.737, 10.109], [0.201, 0.15, 6.811], [9.241, 6.435, 7.059], [7.943, 5.784, 7.751], [0.2, 2.296, 10.223], [3.154, 8.936, 8.659], [0.204, 9.033, 11.435], [3.088, 2.576, 9.434], [5.884, 4.93, 5.158], [5.686, 4.145, 21.825], [5.689, 7.646, 21.819], [8.214, 0.652, 22.019], [0.44, 7.51, 19.701], [8.211, 7.65, 22.016], [4.43, 0.645, 23.402], [5.44, 0.689, 19.569], [9.68, 4.148, 23.414], [2.96, 7.642, 22.009], [4.27, 9.508, 19.604], [4.151, 7.598, 18.102], [0.439, 0.658, 21.821], [9.133, 4.09, 18.337], [1.678, 5.861, 20.123], [4.431, 4.143, 23.408], [5.422, 4.374, 16.355], [2.941, 9.405, 17.814], [5.72, 2.397, 23.782], [9.635, 5.853, 19.986], [0.436, 4.146, 21.831], [9.68, 7.649, 23.403], [2.97, 5.899, 18.239], [8.217, 5.978, 18.507], [3.28, 2.391, 23.837], [1.186, 9.327, 20.234], [1.658, 2.541, 20.125], [0.472, 9.4, 23.765], [6.778, 0.591, 17.99], [1.848, 9.396, 22.298], [0.438, 7.644, 21.821], [2.964, 0.648, 22.012], [3.281, 9.393, 23.823], [8.702, 9.259, 16.369], [0.407, 0.724, 19.802], [5.48, 4.104, 19.693], [6.474, 5.839, 15.413], [8.53, 5.904, 23.836], [9.683, 0.649, 23.406], [5.691, 0.656, 21.823], [1.844, 2.396, 22.311], [1.367, 4.32, 18.014], [5.719, 9.396, 23.77], [4.318, 2.376, 19.882], [7.096, 5.898, 22.308], [2.805, 2.393, 18.37], [8.211, 4.149, 22.028], [4.33, 5.835, 19.795], [3.281, 5.898, 23.834], [5.434, 7.687, 19.694], [7.098, 9.4, 22.306], [4.204, 0.932, 17.754], [9.195, 7.878, 18.768], [7.948, 9.369, 18.22], [6.858, 2.434, 20.05], [4.429, 7.643, 23.398], [1.844, 5.893, 22.31], [8.533, 9.399, 23.834], [0.196, 4.142, 19.749], [0.47, 5.9, 23.782], [7.096, 2.399, 22.313], [9.684, 2.376, 19.977], [1.684, 7.614, 18.081], [6.828, 9.347, 20.088], [3.961, 5.878, 16.33], [6.861, 5.949, 20.146], [8.324, 7.949, 14.277], [9.289, 0.19, 18.817], [1.744, 10.214, 16.225], [8.532, 2.398, 23.842], [5.72, 5.897, 23.774], [0.472, 2.395, 23.785], [2.96, 4.144, 22.025], [1.898, 0.571, 18.559], [5.255, 7.575, 16.322], [6.608, 4.506, 17.984], [5.107, 0.639, 15.922], [8.39, 0.08, 14.295], [4.083, 4.006, 17.999], [6.454, 9.323, 15.312], [9.128, 5.909, 16.592], [8.326, 2.108, 18.507], [1.989, 1.035, 15.48], [1.96, 2.277, 16.455], [9.316, 3.971, 14.707], [8.357, 5.888, 14.807], [9.412, 1.823, 14.754], [0.832, 1.311, 14.488], [9.361, 2.146, 16.656], [5.69, 2.572, 15.698], [7.989, 9.267, 14.996], [4.194, 9.242, 16.278], [3.392, 1.01, 14.855], [6.69, 7.599, 17.966], [10.149, 4.044, 16.578]]}, "structure_after_r2SCAN": {"cell_angstrom": [10.5, 10.5, 29.0], "elements": "Si Si O O O O O Si O O Si O O O Si O O O Si O O Si Si O O O O Si O O O O Si O Si O Si O Si O O O O O Si O Si Si Si O O Si Si O O O O O O Si O O O O O Si O Si Si O Si O O O O Hf O Hf Hf Hf O O O O O O Hf Hf Hf O O O Hf Hf Hf O O O O O Hf O O O O Hf Hf O O Hf O Hf O O O Hf Hf O O O Hf Hf O O Hf O Hf Hf O Hf O Hf O O O O O O O O O O O O O Sc O Sc O O O O Sc P O O Sc Sc O O O P O O O Sc", "tags": "0001110101000000110010010001101100011110110111111000000001011011000101102221221221121121121221121121222211112222121212121211112221221111111122221111111111111111111111", "positions_angstrom": [[7.484, 8.54, 6.122], [7.099, 0.85, 6.111], [1.597, 6.34, 5.78], [5.491, 0.456, 11.816], [5.484, 4.346, 12.104], [8.256, 0.049, 11.363], [4.735, 9.194, 8.789], [1.867, 8.959, 11.537], [6.748, 2.186, 5.245], [0.292, 0.87, 10.968], [2.865, 2.581, 6.248], [6.34, 3.605, 7.355], [8.898, 7.745, 6.169], [1.711, 3.65, 5.811], [1.023, 4.974, 6.422], [5.766, 0.5, 7.011], [2.856, 4.98, 12.237], [8.092, 4.807, 11.907], [5.43, 6.338, 5.886], [4.28, 2.982, 5.607], [7.058, 2.451, 11.056], [6.027, 9.98, 8.261], [9.657, 0.68, 7.941], [9.806, 5.154, 9.865], [5.428, 6.012, 7.501], [2.886, 7.628, 7.737], [1.308, 4.886, 8.024], [3.959, 3.885, 11.732], [1.63, 6.194, 10.227], [9.919, 5.189, 6.23], [6.626, 0.377, 9.442], [9.93, 3.117, 11.343], [6.574, 5.019, 8.138], [10.076, 2.051, 8.736], [5.82, 3.424, 5.814], [1.653, 2.928, 10.031], [6.851, 0.825, 10.969], [3.653, 2.392, 12.314], [1.717, 6.074, 11.841], [6.456, 7.503, 5.456], [3.634, 1.163, 10.08], [0.195, 5.557, 12.319], [7.07, 8.876, 7.671], [2.07, 7.56, 12.387], [6.794, 4.056, 11.182], [6.612, 4.743, 9.724], [9.638, 4.692, 11.398], [3.886, 0.872, 11.703], [9.735, 10.163, 10.742], [3.097, 2.569, 7.847], [2.08, 8.963, 5.651], [1.762, 10.338, 6.481], [2.645, 7.499, 6.132], [8.332, 1.097, 7.131], [2.472, 10.2, 7.925], [7.482, 9.965, 5.311], [10.321, 6.966, 8.181], [2.464, 8.709, 10.064], [4.007, 6.961, 5.443], [0.561, 5.839, 9.091], [2.81, 10.188, 12.09], [2.395, 1.121, 5.727], [9.518, 10.044, 9.116], [3.994, 3.769, 10.095], [0.201, 0.15, 6.811], [9.241, 6.435, 7.059], [7.943, 5.784, 7.751], [0.219, 2.274, 10.214], [3.154, 8.936, 8.659], [0.204, 9.014, 11.389], [3.116, 2.567, 9.439], [5.884, 4.93, 5.158], [6.412, 3.837, 21.47], [6.414, 7.337, 21.463], [8.939, 0.344, 21.664], [1.163, 7.209, 19.348], [8.936, 7.342, 21.661], [5.155, 0.337, 23.047], [6.166, 0.386, 19.213], [10.405, 3.839, 23.059], [3.685, 7.334, 21.654], [4.996, 9.205, 19.24], [4.857, 7.289, 17.756], [1.164, 0.35, 21.466], [9.831, 3.793, 18.014], [2.404, 5.555, 19.762], [5.156, 3.835, 23.053], [6.125, 4.077, 16.003], [3.643, 9.089, 17.473], [6.445, 2.089, 23.427], [10.365, 5.554, 19.638], [1.161, 3.837, 21.476], [10.405, 7.34, 23.048], [3.687, 5.589, 17.896], [8.935, 5.684, 18.176], [4.005, 2.083, 23.482], [1.926, 9.019, 19.873], [2.388, 2.243, 19.763], [1.197, 9.092, 23.41], [7.514, 0.299, 17.65], [2.573, 9.088, 21.943], [1.163, 7.336, 21.466], [3.689, 0.34, 21.657], [4.006, 9.085, 23.468], [9.349, 8.962, 16.019], [1.138, 0.416, 19.449], [6.207, 3.798, 19.338], [7.187, 5.566, 15.102], [9.255, 5.595, 23.481], [10.408, 0.341, 23.051], [6.416, 0.347, 21.468], [2.569, 2.087, 21.956], [2.07, 4.019, 17.643], [6.444, 9.088, 23.415], [5.044, 2.065, 19.529], [7.821, 5.59, 21.952], [3.541, 2.084, 18.015], [8.936, 3.84, 21.673], [5.058, 5.528, 19.44], [4.006, 5.59, 23.479], [6.149, 7.381, 19.338], [7.824, 9.092, 21.951], [4.938, 0.629, 17.391], [9.913, 7.584, 18.439], [8.67, 9.07, 17.892], [7.585, 2.134, 19.701], [5.154, 7.334, 23.042], [2.569, 5.584, 21.955], [9.258, 9.091, 23.479], [0.918, 3.836, 19.397], [1.195, 5.592, 23.427], [7.821, 2.091, 21.958], [10.418, 2.066, 19.632], [2.396, 7.308, 17.724], [7.546, 9.045, 19.738], [4.667, 5.577, 15.98], [7.584, 5.638, 19.796], [9.006, 7.694, 13.912], [10.025, -0.116, 18.463], [2.435, 9.903, 15.884], [9.257, 2.09, 23.486], [6.445, 5.589, 23.419], [1.197, 2.087, 23.43], [3.685, 3.836, 21.67], [2.637, 0.27, 18.214], [5.959, 7.264, 15.968], [7.319, 4.209, 17.624], [5.781, 0.328, 15.544], [9.11, -0.191, 13.956], [4.804, 3.704, 17.651], [7.132, 9.078, 14.908], [9.85, 5.639, 16.27], [9.052, 1.799, 18.176], [2.669, 0.719, 15.136], [2.733, 1.954, 16.098], [9.967, 3.698, 14.393], [9.068, 5.652, 14.488], [10.076, 1.573, 14.42], [1.483, 1.032, 14.195], [10.062, 1.873, 16.319], [6.334, 2.28, 15.307], [8.668, 9.001, 14.637], [4.899, 8.94, 15.942], [4.038, 0.649, 14.42], [7.399, 7.3, 17.618], [10.826, 3.78, 16.254]]}, "run_times": ["melt and quench of 2 cells with the learned potential PET-MAD, 64 runs (166 atoms): 2,189 to 5,757 s each on 4 vCPUs (AMD EPYC, Intel Xeon).", "r²SCAN relaxation, 128 runs (166 atoms): 149 to 872 s each on 16 vCPUs (AMD EPYC, Intel Xeon).", "HSE06 single point, 4 runs (166 atoms): 520 to 951 s each on 16 vCPUs (AMD EPYC, Intel Xeon)."]}